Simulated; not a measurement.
{"formula": "MnRuRhSi", "space_group": "F-43m", "property": "altermagnetism and spin splitting", "method": {"name": "r²SCAN", "program": "dft", "known_error": "Its classing of a given order agreed with a second analysis for all 137 antiferromagnets in our tests, so it is as sure as the calculated order and structure."}, "notes": ["The remaining notes are on the crystal's structure and ground state.", "r²SCAN can give a metal moments that are too large, or that the real one lacks, and can choose the wrong order."], "caution": "The crystal's structure or ground state is in some doubt; see the notes after the results.", "structure": {"cell": {"a": 5.918}, "sites": [["Mn", "4a", 0, 0, 0], ["Ru", "4c", 0.25, 0.25, 0.25], ["Rh", "4d", 0.75, 0.75, 0.75], ["Si", "4b", 0.5, 0.5, 0.5]], "relaxed_in": "r²SCAN", "starting_structure": "a calculated one from the Alexandria database"}, "values": {"is_altermagnet": false, "largest_spin_moment_within_a_sphere_μB": 3.67}, "ground_state": {"method": "r²SCAN", "program": "dft", "energy_above_hull_meV_per_atom": 15, "magnetic_order": "antiferromagnetic"}, "notes_on_the_results": {"notes": ["In the calculated order, spins are opposed in 1/4 of the Mn–Mn pairs at 4.18 Å and in half at 5.92 Å. The real crystal's pattern can be another.", "It isn't an altermagnet, since a translation takes one spin's atoms to the other's, which makes the two spins' bands the same at every k-point. None of the orders that were searched is one.", "The remaining notes are on the crystal's structure and ground state.", "In its magnetic order, a distortion strains the crystal by up to 0.3% and shifts atoms by up to 0.04 Å, which is averaged out in the structure that is given."]}}